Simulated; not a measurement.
{"formula": "ScTaFe4", "space_group": "F-43m", "property": "electric field gradients and quadrupole couplings", "method": {"name": "r²SCAN", "program": "dft", "known_error": "In our tests on 74 crystals, none a known magnet or with a U, 83 quadrupole couplings lay typically 10% from the measured ones, but small ones can be far off, and in four salts with nearly degenerate d orbitals Fe's Mössbauer splittings were mostly 1.6 to 3 times too large."}, "notes": ["The gradients are for atoms at rest. Vzz is the tensor's principal value of largest size.", "Spin–orbit coupling is left out, which can move the gradients at and beside Ta. In our tests it moved some heavy elements' by next to nothing, and Bi's in Bi₂Se₃ by over half.", "The gradients are those of the magnetic state, whose order, uneven filling of the orbitals or slight distortion can give a site a gradient or an asymmetry that the structure's symmetry forbids. Where it makes a site's atoms differ, the largest is given.", "The remaining notes are on the crystal's structure and ground state.", "r²SCAN puts the magnetic metals Cr, Fe and Co too low in energy beside many of their compounds, so one that has been made can seem unstable, most of all where that element is among its competing phases.", "The magnetic orders were compared without spin–orbit coupling, which is strong on Ta, and can change which is lowest.", "r²SCAN can give a metal moments that are too large, or that the real one lacks, and can choose the wrong order."], "values": {"sites": {"Sc": {"Vzz_1e21_V_per_m2": 0.0}, "Ta": {"Vzz_1e21_V_per_m2": 0.0}, "Fe": {"Vzz_1e21_V_per_m2": -5.92, "asymmetry": 0.0, "Vzz_axis": "along ⟨111⟩"}}}, "structure": {"cell": {"a": 6.941}, "sites": [["Sc", "4a", 0, 0, 0], ["Ta", "4c", 0.25, 0.25, 0.25], ["Fe", "16e", 0.625, 0.625, 0.625]], "relaxed_in": "r²SCAN", "starting_structure": "a calculated one from the Alexandria database"}, "ground_state": {"method": "r²SCAN", "program": "dft", "energy_above_hull_meV_per_atom": 10, "magnetic_order": "ferrimagnetic"}, "notes_on_the_results": {"notes": ["Among the atoms of Fe, Vzz lies along 4 different directions.", "By Löwdin's projections, Fe's d orbitals hold 6.77 electrons, and dxy + dx²−y² − (dxz + dyz)/2 − dz² is −0.10, with z along the axis of Vzz. These counts move charge from anions to cations, so they compare only between sites with like neighbours, and to about 0.03 electron. A positive imbalance makes Vzz more positive, but uneven p orbitals, which aren't counted, often outweigh it."]}, "run_times": {"this_property": ["r²SCAN single point with electric field gradients (6 atoms, 17×17×17 k-mesh, spin-polarised): 32 s on 16 vCPUs (AMD EPYC).", "r²SCAN single point with electric field gradients (6 atoms, 13×13×13 k-mesh, spin-polarised): 54 s on 4 vCPUs (AMD EPYC).", "r²SCAN single point (6 atoms, 1,024 k-points, spin-polarised): 39 s on 4 vCPUs (AMD EPYC).", "Together these used 15 vCPU-minutes."]}}